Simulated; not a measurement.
{"formula": "Si2ON2", "space_group": "Cmc2_1", "property": "vacancy", "of": {"defect": "O vacancy", "charge": 0}, "method": {"name": "r²SCAN supercell, relaxed in a fixed cell", "program": "dft", "known_error": "In 25 pure metals the vacancy's energy was 0.3 eV from the measured one on average and up to 1.1 eV off, and O's in twelve oxides 0.8 eV and up to 1.9; no alloy or metallic compound was checked, and of magnetic compounds only two oxides, whose O vacancies were 0.3 and 0.9 eV too high."}, "notes": ["It is in a supercell of 80 atoms that repeats every 10.5 Å.", "In the compound the chemical potential of O is at most its element's, and wherever it is lower, the vacancy costs less by as much.", "Only the neutral defect was calculated, though in a crystal with a gap a charged one may cost less.", "The remaining notes are on the crystal's structure and ground state.", "The gap in r²SCAN is typically 20 to 30% too narrow, by our tests."], "values": {"formation_energy_with_its_atom_put_in_its_element_eV": 5.94, "the_same_with_no_atom_moved_eV": 6.6, "element_as": "O₂ molecules", "change_of_net_moment_muB": 0.0}, "structure": {"cell": {"a": 8.885, "b": 5.502, "c": 4.856}, "sites": [["Si", "8b", 0.1768, 0.1506, 0], ["O", "4a", 0, 0.2108, 0.0513], ["N", "8b", 0.2183, 0.1241, 0.6552]], "relaxed_in": "r²SCAN", "starting_structure": "a measured one from the Crystallography Open Database"}, "ground_state": {"method": "r²SCAN", "program": "dft", "energy_above_hull_meV_per_atom": 0, "magnetic_order": "none"}, "notes_on_the_results": {"notes": ["Relaxing moves the nearest atoms: 2 Si by 0.23 Å inwards on average. The only distance that shortens by 0.4 Å or more, to under 3.6 Å, is Si–Si, from 3.14 to 2.65 Å.", "The crystal's gap in r²SCAN is 5.61 eV, and the vacancy leaves no level deep in it, and no free electrons or holes. Its empty levels lie down to about 0.3 eV under the conduction band, and its filled levels lie up to about 0.1 eV above the valence band, so any electrons that it frees lie there or lower.", "A learned potential (PET-OMat) gave DFT its first guess, and found no other low minimum by pushing the atoms around this vacancy."]}, "run_times": {"this_property": ["The learned potential PET-OMat, relaxations of a supercell with a vacancy (79 atoms, 1 defect position): 48 s on 16 vCPUs (AMD EPYC).", "r²SCAN relaxation in a fixed cell, 2 runs (9 k-points, 5 steps): 84 s (80 atoms) and 2.0 min (79 atoms) on 16 vCPUs.", "r²SCAN single point, 4 runs (79 atoms): from 17 s (9 k-points) to 94 s (9 k-points, spin-polarised) on 16 vCPUs, summing to 3.3 min.", "r²SCAN single point, 2 runs (10 atoms): 7 s (72 k-points) and 9 s (128 k-points) on 4 vCPUs (Intel Xeon).", "Together these used 2.0 vCPU-hours.", "Its runs, timed or not, include those on the perfect crystal, but not any shared ones behind its element's energy."]}}